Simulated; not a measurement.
{"series": "one dangling bond's passivants (at H210, a dangling bond on O, backed by two Al) in a stack of amorphous Al₂O₃ on monolayer MoS₂, by the passivant", "what_changes": "the passivant", "about": "These values are gathered from the members' own records, and the series may have further members that aren't given here. A pair of members is compared in the methods that have both. The methods disagree on it if two put it in opposite orders, each by more than any stated margin, and it's otherwise too close to tell if one is within that margin. Signs are counted likewise. A percentage is null where the mean size is within the margin. Agreement between methods doesn't show that they're right.", "quantities": [{"quantity": "the energy that passivation takes up, in eV, with atoms exchanged with their elements and the Fermi level at mid-gap in monolayer MoS₂", "methods_and_checks": ["Plane-wave PAW DFT, with waves that fade out about a cutoff of 510 eV and end at 561, the one k-point (¼, ¼, ¼) and 0.01 eV of Gaussian smearing. The meta-GGA r²SCAN and the screened hybrid HSE06 each relaxed all the atoms, at a fixed lattice. In this stack r²SCAN has rVV10 and HSE06 has D3(BJ), and the others have no dispersion. In the model that corrects for periodic images, the sheet has its bulk crystal's permittivities over one layer's spacing, and a further 0.6 Å of vacuum, with smoothed edges, parts it from the insulator on each side. That width was fitted to the far atoms' potentials in 58 charged states of such stacks with glasses, and in five with h-BN. The learned potential PET-MAD proposed the forms. Each defect is in its lowest held charge, and a group such as OH is whole unless a note says otherwise. A layer's band edges are calculated apart, in the same functional on a k-mesh, and lined up by the potential at its inner atoms. They are the bulk material's, and lack a thin layer's confinement, though a monolayer's are those of the lone sheet. A crystal's have r²SCAN's shift from spin–orbit coupling, which nothing else has, and a glass's lie in the tails of its bands. Against 10 measured activation energies of H₂'s reaction with dangling bonds and of the H's loss, with zero-point terms, HSE06 was 0.35 eV off on average (16% of their size). That missed our marks, but beat predicting no change between like cases. The others' mean misses were: HISS 0.36 eV (17%), r²SCAN 0.39 eV (18%). At the Si and Ge of a channel, its barriers counted from H₂ in the gas were on average 0.33 eV too low (21%), and its energies to free an H atom 0.48 eV too high (18%). Some of the measured barriers count from H₂ dissolved in the oxide, which could move that first error by 0.1 eV (6%) either way. Those are all in Si, SiGe, SiC or SiO₂, and no other material's, passivant's or step's energy was checked. r²SCAN's anharmonic X–H stretches were on average 2.6% from 12 measured ones, some of them on free surfaces. That failed our check, as it did no better between like cases than predicting no change. Against 10 measured levels of dangling bonds at Si and SiC under SiO₂, HSE06 was 0.58 eV off on average (28% of the gap). That failed our check, as it did no better between like cases than predicting no change. On Si its +1/0 levels were on average 0.31 eV too low (28%), and its 0/−1 levels 0.13 eV too high (12%). On SiC those of a C adatom over a second-layer C, which may not be the measured centre, were 2.01 eV too high (62%). Against 46 measured levels of main-group defects in bulk crystals, placed in the middle of such stacks' channels, HSE06 gave a value for 43, and was 0.13 eV off on average (7% of the gap). That missed our marks, but beat predicting no change between like cases. Against 24 measured levels of transition metals placed likewise, HSE06 was 0.18 eV off on average (13% of the gap). That passed our check. Against 9 measured levels in insulators, which are less surely assigned, HSE06 gave a value for 7, and was 0.54 eV off on average (8% of the insulator's calculated gap), mostly too low. That missed our marks, but beat predicting no change between like cases. Against 36 measured valence offsets at insulators, HSE06 was 0.73 eV off on average (36% of their size), mostly too low. That missed our marks, but beat predicting no change between like cases. HSE06's isotropic hyperfine couplings were a median of 22% from 9 measured ones. That missed our marks, but beat predicting no change between like cases. For amorphous Al₂O₃ on monolayer MoS₂, the HSE06 barrier for holes from MoS₂ into amorphous Al₂O₃, as a mean over its interfaces, is 2.48 eV (75%) under one laboratory's measurement, which was probably on sapphire. On amorphous Al₂O₃ on monolayer MoS₂: The disorder of so small a cell leaves a built-in field of about 0.4 V/nm in the film, in HSE06, which shifts its levels with depth."], "members": [{"member": "Cl in place of the O", "note": "At mid-gap HSE06 has the charge −1 when bare, and 0 with the passivant. Bare: In HSE06's charge +1 every held start rebonded, so that the defect left the site at which it was made, or spread into the glass. A level to a charge that stayed includes that rearrangement, which needn't be undone when the carrier returns.", "HSE06": -0.73, "HISS": -0.47, "r²SCAN": -0.28}, {"member": "F in place of the O", "note": "At mid-gap HSE06 has the charge −1 when bare, and 0 with the passivant. Bare: In HSE06's charge +1 every held start rebonded, so that the defect left the site at which it was made, or spread into the glass. A level to a charge that stayed includes that rearrangement, which needn't be undone when the carrier returns.", "HSE06": -2.84, "HISS": -3.07, "r²SCAN": -2.64}, {"member": "H", "note": "At mid-gap HSE06 has the charge −1 when bare, and 0 with the passivant. Bare: In HSE06's charge +1 every held start rebonded, so that the defect left the site at which it was made, or spread into the glass. A level to a charge that stayed includes that rearrangement, which needn't be undone when the carrier returns. With the passivant: In r²SCAN charge 0 lies 0.67 eV lower, by its relaxation alone, once the clean stack itself has rebonded, which isn't counted here.", "HSE06": -2.44, "HISS": -2.54, "r²SCAN": -2.15}], "agreement": {"margin": 0.05, "all methods": {"on_each_member's_sign": {"agree": 3, "disagree": 0}, "on_each_pair's_order": {"agree": 3, "disagree": 0}}, "HISS against HSE06": {"on_each_member's_sign": {"agree": 3, "disagree": 0}, "on_each_pair's_order": {"agree": 3, "disagree": 0}, "mean_difference": -0.0233, "mean_absolute_difference_as_percent_of_the_mean_size": 9.8, "mean_absolute_difference_in_changes_between_members_as_percent_of_their_mean_size": 23.2}, "r²SCAN against HSE06": {"on_each_member's_sign": {"agree": 3, "disagree": 0}, "on_each_pair's_order": {"agree": 3, "disagree": 0}, "mean_difference": 0.313, "mean_absolute_difference_as_percent_of_the_mean_size": 15.6, "mean_absolute_difference_in_changes_between_members_as_percent_of_their_mean_size": 11.8}}}]}